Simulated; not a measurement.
{"film": "amorphous In–Ga–Zn oxide (In:Ga:Zn = 3:2:1)", "defect": "one added H", "method": "Plane-wave PAW DFT in VASP 6.6.1, with the potentials In_d, Ga_d_GW, Zn, O and H, at 450 eV, in a periodic amorphous cell of about 72 metal atoms, made self-consistent at the one k-point (¼, ¼, ¼). Each run begins with a rough one in PBEsol, which in a charged cell gives a BRMIX warning, as it starts from neutral atoms. Every run is a single point at a structure that r²SCAN relaxed in our DFT code, in a cell that a learned potential had quenched. A defect's structure is a minimum from a search about one site. It needn't be the lowest there, nor its charge the stable one. The cell has one defect for about 100 O, and a uniform background cancels any charge. Its O are matched to the perfect film's by the least movement, which also names any vacant site, and a distance from the defect is from the nearest of that site and its H. r²SCAN and LAK are meta-GGAs, and HSE06 is a screened hybrid. A quadrupole coupling, as NMR sees it, is C_Q = eQV_zz/h, where V_zz is the largest principal value in size of the electric field gradient at the nucleus, with the atoms at rest and no spin. η is that tensor's asymmetry, from 0 to 1, and near 1 the sign of C_Q means little. Q is 2.85783 for ²H, −25.58 for ¹⁷O, 772 for ¹¹⁵In, 107 for ⁷¹Ga and 122 for ⁶⁷Zn, in mb (Pyykkö, Mol. Phys. 116, 1328, 2018), the last good to 8%. The cores are frozen, so their polarisation is left out. The atoms described are any H, any hydroxyl's O, the nearest metal to any H on metal and, where electrons are trapped, the nearby metal or pair of metals whose spheres gain most s electrons in r²SCAN. Beside an H, those must also match the metals that hold the electrons in our DFT code. If that leaves no O or no metal, the most changed one is added, which is that within 4 Å whose 1s level the defect moves most, up or down. In, Ga and Zn count as bonded to O within 2.65, 2.35 and 2.5 Å, and to H within 2.45, 2.2 and 2.25, and H to O within 1.3.", "film's_making": "The film is modelled by 8 cubic, periodic and stoichiometric cells of 174 atoms, with no surface and no hydrogen of their own. A learned potential cooled each from a melt, at 10 K/ps from 1,900 to 700 K, at no pressure. r²SCAN relaxed the cells to zero pressure, though a cube keeps a shear stress of about 1 GPa, and aged them: it put a vacancy (neutral, and +2) or a proton at each O, or a hydride beside each metal atom, relaxed, undid that and relaxed again, and kept any form that was over 0.04 eV lower with no O–O or metal–metal bond. A wider search can still find lower ones. A sputtered or ALD film isn't made so, and its structure may differ.", "known_errors": "Against PySCF's r²SCAN with all electrons in 11 small molecules, the gradients at In, Ga and Zn were on average 10 to 12% too small with the usual potentials, and 2 to 4% with semicore ones, which free the next s and p shells. With either they were about 4% too small at O, and 3% too large at H. In four cells of amorphous InGaZnO₄, semicore potentials raised In's by 10%, Ga's by 9% and Zn's by 4%. No value here is corrected for that. In five defects' cells with the usual potentials, a cutoff of 600 eV or four k-points moved an element's in r²SCAN by under 1% on average. No larger cell was tried, and no second code has repeated a film.", "lab_check": "Against seven measured couplings of Zn, Ga and O in crystalline oxides and hydroxides, r²SCAN's median miss was 20%, which misses our bar of 15%, LAK's 20% and HSE06's 18%. r²SCAN's were 20 to 26% too small at three Ga, 43% at the one Zn, and up to 17% too large at three O. With semicore potentials, which we tried afterwards, its median miss was 18%. We found none at In or H, or in a film.", "series": "Quadrupole couplings: added H atoms in amorphous In–Ga–Zn oxide (In:Ga:Zn = 3:2:1)", "cell": {"name": "cell 3, site 118", "atoms_with_no_defect": "In36 Ga24 Zn12 O102", "side_Å": 12.99, "film's_density_g/cm³": 6.15}, "charge": "−1", "hydrogen_is": "H on metal", "atoms_within_4_Å_of_the_defect_or_described_below,_by_their_numbers_in_this_cell,_xyz_in_Å": "H 174: 0.00 0.00 0.00; In 29: -1.11 1.11 0.85; Ga 51: -0.71 -0.88 -1.54; Ga 40: 1.60 1.28 -1.02; O 135: 0.97 -0.10 -2.08; O 169: -0.52 -0.48 2.28; O 83: 2.25 0.80 0.61; O 118: -2.24 0.09 -1.05; In 8: 1.68 -0.92 1.79; O 74: 0.10 2.42 -1.05; O 165: -0.81 -2.48 -0.58; O 173: 2.06 -2.05 -0.15; O 161: -0.48 3.01 1.59; O 168: -3.07 1.34 1.36; Ga 52: 0.88 -3.54 -0.64; O 126: -0.96 -1.33 -3.33; In 0: 2.52 -1.50 -2.28; O 102: 1.66 0.62 3.44; Ga 42: -0.19 2.63 -2.87; Ga 59: -1.72 -1.60 3.16", "about_this_form": ["This form came from a search for H on metal, which usually isn't the lowest at this charge: in r²SCAN a hydroxyl beside a metal–metal bond is often lower.", "The film doesn't go back once this defect is undone, so its changes include a lasting rearrangement."], "nuclei": [{"nucleus": "²H of atom 174", "is": "an H on metal", "neighbours_(and_how_many_O_each_metal_has)": "In at 1.79 Å (5 O), Ga at 1.91 Å (4 O); nearest O at 2.29 and 2.39 Å", "C_Q_MHz": {"r²SCAN": 0.045, "LAK": 0.046, "HSE06": 0.046}, "η": {"r²SCAN": 0.48, "LAK": 0.48, "HSE06": 0.5}}, {"nucleus": "¹⁷O of atom 118", "is": "the most changed O within 4 Å", "neighbours_(and_how_many_O_each_metal_has)": "Ga at 1.88 Å (4 O), Ga at 1.90 Å (5 O), In at 2.41 Å (6 O), In at 2.43 Å (5 O)", "from_the_defect_Å": 2.47, "in_the_perfect_film": "Ga at 1.85 Å (4 O), Ga at 1.97 Å (5 O), In at 2.25 Å (6 O), In at 2.63 Å (6 O)", "moved_from_there_Å": 0.28, "in_the_perfect_film_in_r²SCAN": {"C_Q_MHz": 3.9, "η": 0.57}, "C_Q_MHz": {"r²SCAN": 3.56, "LAK": 3.33, "HSE06": 3.73}, "η": {"r²SCAN": 0.25, "LAK": 0.24, "HSE06": 0.27}}, {"nucleus": "¹¹⁵In of atom 29", "is": "the nearest metal to an H on metal", "neighbours": "O at 2.04, 2.13, 2.22, 2.43 and 2.60 Å; H at 1.79 Å; nearest metal Ga at 3.14 Å", "from_the_defect_Å": 1.79, "in_the_perfect_film": "O at 2.07, 2.14, 2.16, 2.24, 2.25 and 2.62 Å; nearest metal Ga at 3.10 Å", "moved_from_there_Å": 0.06, "in_the_perfect_film_in_r²SCAN": {"C_Q_MHz": 208, "η": 0.55}, "C_Q_MHz": {"r²SCAN": -365, "LAK": -364, "HSE06": -383}, "η": {"r²SCAN": 0.51, "LAK": 0.51, "HSE06": 0.51}}], "other_atoms_within_4_Å": {"columns": "the atom (and its neighbours), its distance from the defect in Å, C_Q in MHz in the perfect film in r²SCAN, the same here in r²SCAN, LAK and HSE06, and η here in r²SCAN", "rows": ["Ga 51 (4 O and 1 H, was 4 O) 1.91 -12.2 -10.0 -10.0 -10.4 0.43", "Ga 40 (4 O) 2.29 -12.3 18.6 18.7 19.2 0.40", "O 135 (InGa2) 2.29 4.95 4.12 3.96 4.23 0.61", "O 169 (In2Ga) 2.39 4.87 4.28 4.04 4.47 0.41", "O 83 (In2Ga, was In3Ga) 2.47 2.93 4.01 3.69 4.29 0.50", "In 8 (6 O) 2.62 -162 -78 -77 -85 0.36", "O 74 (InGa2Zn) 2.64 2.74 -3.17 3.00 -3.27 0.98", "O 165 (Ga3) 2.68 5.52 5.47 5.16 5.65 0.42", "O 173 (In3Ga) 2.90 3.22 3.24 3.15 3.31 0.63", "O 161 (In2GaZn) 3.44 -2.83 3.34 -3.20 3.45 0.99", "O 168 (In2Ga) 3.61 4.94 -4.78 -4.47 5.07 1.00", "Ga 52 (5 O) 3.71 19.8 19.0 19.1 19.6 0.30", "O 126 (InGaZn) 3.71 2.64 2.26 2.09 2.40 0.39", "In 0 (6 O) 3.71 208 -226 -226 -238 0.93", "O 102 (In4) 3.86 2.66 3.09 2.93 3.18 0.54", "Ga 42 (4 O) 3.90 15.6 15.7 15.6 16.3 0.42", "Ga 59 (5 O) 3.94 9.9 -10.7 -10.8 -11.1 0.97"]}, "run_times": ["r²SCAN ground state, with core levels and field gradients, in VASP, 2 runs (174 to 175 atoms): 717 to 928 s each on 16 vCPUs (AMD EPYC).", "LAK ground state, with core levels and field gradients, in VASP (175 atoms): 647 s on 16 vCPUs (AMD EPYC).", "HSE06 ground state, with core levels and field gradients, in VASP (175 atoms): 3,317 s on 16 vCPUs (AMD EPYC)."]}